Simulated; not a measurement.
{"formula": "Sc3Ru2Si3", "space_group": "Cmcm", "property": "electric field gradients and quadrupole couplings", "method": {"name": "r²SCAN", "program": "dft", "known_error": "In our tests on 74 crystals, 83 quadrupole couplings of various elements lay typically 10% from the measured ones, and within 25% four times in five, though small ones can be far off."}, "notes": ["The gradients are for atoms at rest. Vzz is the tensor's principal value of largest size. A coupling is the size of eQVzz/h, for the isotope's tabulated quadrupole moment Q (Stone, IAEA, INDC(NDS)-0833, 2021). A site's number counts its element's sites in the structure's order."], "caution": "Some of these results are doubtful; see the notes after them.", "values": {"sites": {"Sc1": {"Vzz_1e21_V_per_m2": 3.34, "asymmetry": 0.97, "Vzz_axis": "along b", "isotope": "45Sc", "quadrupole_coupling_size_MHz": 17.8, "highest_NQR_line_MHz": 3.42}, "Sc2": {"Vzz_1e21_V_per_m2": -1.74, "asymmetry": 0.78, "Vzz_axis": "at 80° to its shortest bond (to Si)", "isotope": "45Sc", "quadrupole_coupling_size_MHz": 9.23, "highest_NQR_line_MHz": 1.85}, "Ru": {"Vzz_1e21_V_per_m2": -4.77, "asymmetry": 0.52, "isotope": "101Ru", "quadrupole_coupling_size_MHz": 53.0, "highest_NQR_line_MHz": 15.2}, "Si1": {"Vzz_1e21_V_per_m2": 1.07, "asymmetry": 0.33}, "Si2": {"Vzz_1e21_V_per_m2": -2.75, "asymmetry": 0.63}}}, "structure": {"cell": {"a": 4.049, "b": 10.153, "c": 13.088}, "sites": [["Sc", "4c", 0, 0.1461, 0.25], ["Sc", "8f", 0, 0.4232, 0.1145], ["Ru", "8f", 0, 0.2871, 0.5826], ["Si", "4c", 0, 0.834, 0.25], ["Si", "8f", 0, 0.1119, 0.04]], "relaxed_in": "r²SCAN", "starting_structure": "a guess, made by putting other elements into another crystal's structure, and relaxing or resizing it with learned potentials"}, "ground_state": {"method": "r²SCAN", "program": "dft", "energy_above_hull_meV_per_atom": 3, "magnetic_order": "none"}, "notes_on_the_results": {"notes": ["At Ru, Si1 and Si2, a coarser mesh of k-points may change the gradient by up to a quarter, or by 0.04 × 10²¹ V/m² where it is small.", "Where the asymmetry is near 1, Vzz's sign and axis say little."]}, "run_times": {"this_property": ["r²SCAN single point with electric field gradients, 2 runs (16 atoms): 12 s (320 k-points) and 20 s (768 k-points) on 16 vCPUs (AMD EPYC)."]}}